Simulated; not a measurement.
{"formula": "CsBiMn2I8", "space_group": "R-3", "property": "magnetic ground state among collinear orders", "method": {"name": "r²SCAN+U+rVV10 (U = 1.7 eV on Mn)", "program": "dft", "known_error": "On oxides and halides with a U in our tests, it told rightly whether a magnet has a net moment or is an antiferromagnet in 158 of 184, missed measured ordered moments by 0.3 μB on average, and gave an order to 10 of 11 that really have none. Its competing phases and elements may have used any of our builds. Put on one zero, their energies agreed within 0.13 meV per atom in nine of ten, but about one magnetic run in fifty ended in another state."}, "notes": ["The moments are spins alone, and a site's is that within a sphere whose radius is about 0.4 of its atom's shortest bond.", "The values with spin–orbit coupling rest on a further run, with no atom moved and the spins started along c. All the others leave it out.", "In our tests on five chlorides and bromides, the gap in r²SCAN with a U was up to 1.5 eV too narrow.", "With spin–orbit coupling a gap in r²SCAN+U+rVV10 is usually too narrow, so it needn't be nearer the real one than the gap without."], "caution": "Some of these results are doubtful; see the notes after them.", "values": {"magnetic_order": "antiferromagnetic", "kind_of_order_is_decided_in_this_method": true, "net_moment_μB_per_formula_unit": 0.0, "site_moments_μB": {"Mn": [4.46, -4.46]}, "with_spin_orbit": {"sizes_of_spin_moments_μB": {"Mn": 4.46}}, "without_it_on_the_same_k_points": {"sizes_of_spin_moments_μB": {"Mn": 4.46}}, "list_of_orders": [{"order": "spins opposed in half of the Mn–Mn pairs at 6.80 Å and none at 7.42 Å", "energy_meV_per_magnetic_atom": -2.6}, {"order": "the ground state's order (spins opposed in all of the Mn–Mn pairs at 6.80 Å and none at 7.42 Å)", "energy_meV_per_magnetic_atom": -2.5}, {"order": "spins opposed in 1/3 of the Mn–Mn pairs at 6.80 Å and 2/3 at 7.42 Å", "energy_meV_per_magnetic_atom": -2.3}, {"order": "spins opposed in half of the Mn–Mn pairs at 6.80 Å and 2/3 at 7.42 Å", "energy_meV_per_magnetic_atom": -2.3}, {"order": "parallel spins", "energy_meV_per_magnetic_atom": 0}]}, "structure": {"cell": {"a": 7.425, "c": 31.707}, "sites": [["Cs", "3a", 0, 0, 0], ["Bi", "3b", 0, 0, 0.5], ["Mn", "6c", 0, 0, 0.25], ["I", "6c", 0, 0, 0.333], ["I", "18f", 0.0078, 0.3152, 0.1106]], "relaxed_in": "r²SCAN+U+rVV10 (U = 1.7 eV on Mn)", "starting_structure": "a calculated one from the Alexandria database"}, "ground_state": {"method": "r²SCAN+U+rVV10", "program": "dft", "energy_above_hull_meV_per_atom": 71}, "notes_on_the_results": {"notes": ["By their coarse meshes of k-points, the list's energies can be several meV off.", "Spins are opposed in all of the Mn–Mn pairs at 6.80 Å and in none at 7.42 Å. The spins form alternating (001) layers, 5.3 Å apart. With its spins parallel, the net moment is 10.00 μB per formula unit, which counts the spin outside the spheres too.", "This is the lowest state found from eight collinear starts. The list's distances and energies, per Mn, are from rougher runs with fewer k-points, on the structure relaxed from parallel spins. With the full k-points, and relaxed only where that promised a gain, this state lies 2.5 meV per Mn below parallel spins. Relaxing this order promised next to no gain, so its structure is the one to which the parallel start relaxed. The order that is lowest in the list has no final run to set against this one, so the pattern of the opposed spins is in doubt. The list leaves out further states, from −0.6 up."]}}